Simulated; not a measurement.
{"formula": "UHTeI", "space_group": "R3m", "property": "altermagnetism and spin splitting", "method": {"name": "r²SCAN+rVV10", "program": "dft", "known_error": "Its classing of a given order agreed with a second analysis for all 137 antiferromagnets in our tests, so it is as sure as the calculated order and structure."}, "notes": ["These values belong to the calculated collinear order, which may well not be the real one, and another order would have others.", "The values leave out spin–orbit coupling.", "The remaining notes are on the crystal's structure and ground state.", "A partly filled 5f shell has several states in r²SCAN, and a calculation can end in one that is up to 0.1 eV per atom above the lowest, with another gap and another ranking of the magnetic orders. In our tests, r²SCAN's volumes for metals with moments on uranium ran from 4% too small to 7% too large.", "The moments on uranium are the spins alone, without the orbital moment, which opposes the spin and is usually as large or larger. The real moments on uranium, and their order, may be quite different, and in many such metals they vanish.", "DFT can miss strong correlation in the 5f bands of uranium, so the real states at the Fermi level may be quite different.", "r²SCAN+rVV10 can give a metal moments that are too large, or that the real one lacks, and can choose the wrong order."], "caution": "The crystal's structure or ground state is in some doubt; see the notes after the results.", "structure": {"cell": {"a": 3.982, "c": 22.753}, "sites": [["U", "3a", 0, 0, 0], ["H", "3a", 0, 0, 0.3299], ["Te", "3a", 0, 0, 0.7556], ["I", "3a", 0, 0, 0.5709]], "relaxed_in": "r²SCAN+rVV10", "starting_structure": "a calculated one from the Alexandria database"}, "values": {"is_altermagnet": false, "largest_spin_moment_within_a_sphere_μB": 1.81}, "ground_state": {"method": "r²SCAN+rVV10", "program": "dft", "energy_above_hull_meV_per_atom": 6, "magnetic_order": "antiferromagnetic", "kind_of_order_is_decided_in_this_method": false}, "notes_on_the_results": {"notes": ["In the calculated order, spins are parallel out to 6.90 Å, and opposed in all of the U–U pairs at 7.93 Å and in none at 7.96 Å. The real crystal's pattern can be another.", "It isn't an altermagnet, since a translation takes one spin's atoms to the other's, which makes the two spins' bands the same at every k-point. None of the orders that were searched is one.", "The remaining notes are on the crystal's structure and ground state.", "The magnetic order is undecided, since the lowest states are too close to rank with confidence.", "The ground state's bands, in r²SCAN+rVV10, touch or overlap only slightly, and that functional can close a real gap.", "Spin–orbit coupling takes the ground state's density of states at the Fermi level from 0.08 to 0.06 per eV per atom."]}}